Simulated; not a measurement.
{"material": "amorphous Al₀.₆In₀.₄O₁.₂₉N₀.₁₄ on 4H-SiC", "family": "amorphous insulators on GaN and silicon carbide", "design": {"channel": "4H-SiC", "host": "Al", "guest": "In", "share": 0.4, "nitrogen": 0.1}, "what": "band alignment of amorphous Al₀.₆In₀.₄O₁.₂₉N₀.₁₄ on 4H-SiC(0001)", "method": "The line-up is the mean of 10 stacks in r²SCAN, and the insulator's edges are the median of 6 vibrating cells in dielectric-dependent PBE0. All were quenched with the learned potential PET-MAD. The channel's edges are HSE06's, with spin–orbit coupling. The code is our DFT code, but for the channel's lattice and spin–orbit shift and the permittivity, which are VASP's. The interfaces are abrupt, with no interlayer. A stack has a gap if r²SCAN gives it over 0.3 eV at its one k-point. The others are averaged in, and the barriers are unsound if they are the majority. The optical permittivity is from r²SCAN in VASP.", "check_against_measurements": {"summary": "Barriers for holes were compared with 18 photoemission values from three groups, mostly of simple oxides on GaN. A change of insulator within one group's values was 0.63 eV off, against 1.03 eV for predicting no change, but among the metal oxides alone it was hardly better than predicting no change. Barriers for electrons failed the same check (1.6 eV off, no better than no change), and oxynitrides, the interface's own dipole and the other properties are unchecked.", "properties": {"barrier for holes": {"bar": "missed, with an error in a change of 0.63 eV, where 0.5 was allowed and predicting no change gives 1.03", "least_change_taken_as_resolved": "0.65 eV"}}, "failed": {"barrier for electrons": "an error in a change of 1.63 eV, against a bar of 0.50 and 1.60 for predicting no change"}}, "known_limit": "Against 12 measured cases on GaN and SiC, ten of this method's conduction edges were within about 0.8 eV, as often high as low. MgO's was about 3 eV too low, and that of an oxide of Al and Ti 1.5 eV too high. So a change in the barrier for electrons between insulators was no better than predicting none.", "caveats": ["By our own rule, a cell is partly crystallised if its cations' strongest Bragg peak is over half a perfect crystal's. Glassy ones have 0.15 to 0.4 of it, and some lie between.", "The hybrid's gaps of these glasses can miss those of real films by about 2 eV either way. Silica's is 9.9 eV against a measured 8.9 (Afanas'ev and Stesmans, 2000), and MgO's barriers on GaN are 2.3 eV for holes and 0.1 for electrons, against a measured 1.2 and 2.8 (Supardan and colleagues, 2019)."], "against_photoemission": "This very pair wasn't compared. In the check's Al₂O₃ on 4H-SiC, the insulator's conduction edge over the channel's valence edge is 0.82 eV below one group's measured value, and the barrier for holes is 0.71 eV above one group's measured value. Nitrogen moves the valence edge, and this design may miss by another amount.", "percent_of_stacks_with_a_gap": 80.0, "channel_gap_ev": 3.137, "values": {"electron_barrier_ev": -1.008, "hole_barrier_ev": 1.777, "insulator_gap_ev": 3.905, "density_g_cm3": 4.579, "optical_permittivity": 3.491}, "standard_errors_of_sampling": {"electron_barrier_ev": 0.078, "hole_barrier_ev": 0.096, "insulator_gap_ev": 0.063, "density_g_cm3": 0.056, "optical_permittivity": 0.033}, "partly_crystallised_but_counted_with_the_rest": {"stacks": "0 of 10", "cells_of_the_glass": "0 of 6"}, "definitions": "The barrier for holes is the channel's valence edge less the insulator's, and that for electrons is the insulator's conduction edge less the channel's. By our own rule, the glass's valence edge passes over one filled level for every 20 anions, which in oxides usually puts it 0.2 to 0.7 eV under the highest, and with nitrogen can put it further. Its conduction edge passes over up to as many empty levels that are spread over fewer than ten atoms.", "run_times": ["r²SCAN and HSE06 on the channel's crystal in our DFT code (8 atoms): 8 s on 16 vCPUs (Intel Xeon).", "melt, quench and vibrations of the glass with PET-MAD, 6 runs (122 atoms): 2,618 to 3,286 s each on 4 vCPUs (AMD EPYC).", "r²SCAN relaxation of the glass in our DFT code, 6 runs (122 atoms): 115 to 211 s each on 16 vCPUs (AMD EPYC, Intel Xeon).", "levels of the glass in our DFT code, once with HSE06 and twice with dielectric-dependent PBE0, 6 runs (122 atoms): 217 to 727 s each on 16 vCPUs (AMD EPYC, Intel Xeon).", "melt and quench of the insulator on the channel with PET-MAD, 10 runs (296 atoms): 1,375 to 2,156 s each on 16 vCPUs (AMD EPYC).", "r²SCAN relaxation of the stack in our DFT code, 10 runs (392 atoms): 170 to 705 s each on 16 vCPUs (AMD EPYC, Intel Xeon)."]}